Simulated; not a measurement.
{"formula": "Sc7Zr2", "space_group": "P-31m", "property": "a calculation that gave no result", "of": {"calculation": "magnetocrystalline anisotropy", "settings": {"functional": "r2SCAN", "self-consistent": false}}, "method": {"name": "magnetocrystalline anisotropy, for the crystal as relaxed in r²SCAN", "program": "dft"}, "caution": "The crystal's structure or ground state is in some doubt; see the notes after the results.", "structure": {"cell": {"a": 5.62, "c": 8.045}, "sites": [["Sc", "1a", 0, 0, 0], ["Sc", "6k", 0.334, 0, 0.3251], ["Zr", "2c", "1/3", "2/3", 0]], "relaxed_in": "r²SCAN", "starting_structure": "a calculated one from the Alexandria database"}, "ground_state": {"method": "r²SCAN", "program": "dft", "energy_above_hull_meV_per_atom": 70, "magnetic_order": "antiferromagnetic", "kind_of_order_is_decided_in_this_method": false}, "notes_on_the_results": {"notes": ["The anisotropy is not settled, since the spins' response to spin–orbit coupling could not be solved.", "The remaining notes are on the crystal's structure and ground state.", "Another structure of this formula, one built by analogy with a form of Zr₂Ni₇, in space group Cmcm, lies 54 meV per atom below the crystal.", "The magnetic order is undecided, since the lowest states are too close to rank with confidence. DFT often gives a metal weak moments that the real one lacks, so this one's may not be real."]}, "run_times": {"this_calculation": ["r²SCAN single point with force-theorem magnetic anisotropy, stopped by an error (9 atoms, 245 k-points, spin-polarised): 2.1 min on 16 vCPUs (Intel Xeon)."]}}